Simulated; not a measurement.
{"material": "TiPt₃ on InAlAs₂(001)", "family": "metallic compounds on III–V and II–VI semiconductors", "design": {"semiconductor": "InAlAs2", "face": "(001)", "contact": "TiPt3"}, "name": "TiPt₃ on InAlAs₂(001)", "semiconductor": "InAlAs2", "semiconductor_face": "(001)", "contact": "TiPt3", "contact_structure": "relaxed from COD 1539263", "contact_space_group": "Pm-3m", "spin": "none, so any magnetic order is left out", "terminating_element": null, "segregated_element": null, "method": "Periodic cells of alternating semiconductor and contact, each with two interfaces and its own orientation of the contact, which takes the strain. The learned potential PET-MAD chose each cell's endings and arrangement. Our DFT code then relaxed all but the semiconductor's middle in r²SCAN (PAW, 480 eV). A barrier joins r²SCAN's Fermi level to the bulk's HSE06 band edges through the electrostatic potential in that middle, with spin–orbit coupling in the valence edge. It and the interface energy are means of the cell's two interfaces. The interface energy is against the bulk semiconductor and the strained contact, whose strain energy is the learned potential's, at the chemical potentials given, which are in the middle of any range that is left free, and against the pure element for any added atoms. That with no reservoir has each cell at the potentials that favour it least, of those that the two crystals allow with the difference between the two mixed elements held as given. A relaxation has settled once its forces are under 0.12 eV/Å and the next step promises under 0.03 eV, or once they are under 0.35 eV/Å and two steps have gained under 0.03 eV.", "check_against_measurements": {"summary": "This method failed its comparison with measurements on such contacts. Against 47 published barriers of cleanly laid contacts on III–V crystals, nearly all pure metals and two on an antimony-covered face, it was 0.30 eV off (root mean square), and 0.19 eV too low on average. The difference between two contacts on one crystal was 0.22 eV off, which is worse than the 0.17 eV of predicting none, though the difference between two semiconductors under one metal did beat that. These compounds, the ordered alloys and interface energies are unchecked. So these values are this method's, and aren't known to be a real contact's.", "properties": {}}, "notes": ["arsenic's chemical potential is against its layers as r²SCAN relaxed them, which lie much further apart than in grey arsenic", "every interface is clean and at 0 K; the search lets the outer 3 to 4 Å of each crystal mix, which for a reactive metal can take up most or all of the contact, as that may be only 11 Å thick", "the search is short and can miss the lowest arrangement, and the barriers have no image lowering or band bending", "the k-mesh is shifted to leave out the zone's centre, so states at a band's very edge aren't sampled; a negative barrier means that the Fermi level lies in the band, and its size is rough", "VASP supplied the band edges' small steps from the k-mesh to the true extrema, and the spin–orbit shift", "the two mixed elements' chemical potentials differ as the energies of formation of InAs and AlAs do, or as nearly as the contact allows", "InAlAs₂ is an ordered crystal, which stands for the alloy with equal parts"], "caution": "Some of these results are doubtful; see the notes after them.", "electron_barrier_eV": 0.53, "hole_barrier_eV": 0.83, "hse06_band_gap_eV": 1.36, "interface_energy_J_per_m2": 0.71, "interface_energy_with_no_reservoir_J_per_m2": 1.44, "values_are": "means over the cells", "cells_without_a_result": 0, "barrier_standard_error_eV": 0.11, "barrier_standard_error_is": "from the difference between a cell's two interfaces", "chemical_potentials_against_the_elements_eV": {"In": -0.37, "Al": -0.85, "As": -0.37, "Ti": -1.84, "Pt": -0.61}, "cells": [{"contact_face": "(100)", "contact_strains_percent": [6.0, 6.0], "area_angstrom2": 69.1, "formula": "Al23As32In16Pt44Ti12", "electron_barrier_eV": 0.43, "hole_barrier_eV": 0.93, "interface_energy_J_per_m2": 0.21, "k_mesh": [4, 4, 1], "largest_force_eV_per_angstrom": 0.078, "relaxation_settled": true, "thickest_mixed_layer_angstrom": 0.0, "contact_atoms": 56, "contact_atoms_over_3.6_angstrom_from_the_semiconductors": 29, "structure_from_the_learned_potential": {"lattice_angstrom": [[8.311, 0.0, 0.0], [0.0, 8.311, 0.0], [-0.062, -0.019, 38.289]], "species": ["Pt", "Pt", "Pt", "Pt", "Ti", "Ti", "Ti", "Ti", "Pt", "Pt", "Pt", "Pt", "Pt", "Pt", "Pt", "Pt", "Al", "Al", "Al", "Al", "Al", "Al", "As", "As", "As", "As", "In", "In", "In", "In", "As", "As", "As", "As", "Al", "Al", "Al", "Al", "As", "As", "As", "As", "In", "In", "In", "In", "As", "As", "As", "As", "Al", "Al", "Al", "Al", "As", "As", "As", "As", "In", "In", "In", "In", "As", "As", "As", "As", "Al", "Al", "Al", "Al", "As", "As", "As", "As", "In", "In", "In", "In", "As", "As", "As", "As", "Al", "Al", "Al", "Al", "Al", "Pt", "Pt", "Pt", "Pt", "Pt", "Pt", "Pt", "Pt", "Ti", "Ti", "Ti", "Ti", "Pt", "Pt", "Pt", "Pt", "Pt", "Pt", "Pt", "Pt", "Pt", "Pt", "Pt", "Pt", "Ti", "Ti", "Ti", "Ti", "Pt", "Pt", "Pt", "Pt", "Pt", "Pt", "Pt", "Pt", "Pt", "Pt", "Pt", "Pt"], "cartesian_positions_angstrom": [[8.162, 8.214, -16.887], [3.991, 4.227, -16.876], [8.482, 4.277, -16.883], [4.322, 8.264, -16.878], [2.127, 2.337, -16.852], [2.046, 6.071, -16.859], [6.189, 1.849, -16.85], [6.276, 6.429, -16.863], [2.083, 0.071, -15.327], [2.083, 4.094, -14.835], [6.241, 4.12, -15.335], [4.164, 2.09, -15.035], [6.244, 0.086, -14.852], [8.315, 2.091, -15.084], [8.316, 6.25, -14.771], [4.164, 6.247, -14.781], [0.131, 0.176, -13.501], [4.043, 0.155, -13.488], [4.291, 4.025, -13.488], [-0.124, 4.01, -13.504], [6.239, 6.133, -13.513], [2.087, 6.365, -13.519], [6.238, 0.066, -11.971], [6.245, 4.136, -11.815], [2.084, 4.105, -11.978], [2.079, 0.04, -11.819], [6.241, 6.292, -10.221], [2.08, 6.194, -10.226], [6.235, 2.036, -10.179], [2.084, 2.143, -10.183], [4.16, 6.241, -8.636], [8.318, 6.242, -8.631], [4.159, 2.084, -8.604], [8.317, 2.084, -8.608], [0.011, -0.004, -7.247], [-0.002, 4.174, -7.25], [4.152, 8.305, -7.248], [4.165, 4.176, -7.25], [6.237, -0.002, -5.921], [6.237, 4.158, -5.912], [2.082, -0.001, -5.91], [2.081, 4.159, -5.919], [6.233, 6.233, -4.298], [6.233, 2.078, -4.298], [2.078, 6.233, -4.298], [2.078, 2.078, -4.298], [0.0, 6.233, -2.695], [0.0, 2.078, -2.695], [4.156, 6.233, -2.695], [4.156, 2.078, -2.695], [0.0, 0.0, -1.348], [0.0, 4.156, -1.348], [4.156, 8.311, -1.348], [4.156, 4.156, -1.348], [6.233, 0.0, 0.0], [6.233, 4.156, 0.0], [2.078, 0.0, 0.0], [2.078, 4.156, 0.0], [6.233, 6.233, 1.603], [6.233, 2.078, 1.603], [2.078, 6.233, 1.603], [2.078, 2.078, 1.603], [0.0, 6.233, 3.206], [0.0, 2.078, 3.206], [4.156, 6.233, 3.206], [4.156, 2.078, 3.206], [0.0, 0.0, 4.554], [0.0, 4.156, 4.554], [4.156, 8.311, 4.554], [4.156, 4.156, 4.554], [6.236, -0.05, 5.91], [6.235, 4.194, 5.915], [2.075, -0.046, 5.922], [2.075, 4.192, 5.918], [6.168, 2.068, 7.416], [2.101, 2.075, 7.437], [6.245, 6.231, 7.577], [2.026, 6.224, 7.594], [8.278, 2.066, 9.046], [4.179, 2.064, 9.209], [4.149, 6.219, 9.105], [8.271, 6.217, 9.261], [8.195, 8.392, 10.689], [4.144, 8.136, 10.694], [8.158, 4.053, 10.702], [4.198, 4.321, 10.708], [1.932, 2.072, 10.742], [2.042, 4.129, 12.058], [2.035, 0.031, 12.105], [6.184, 8.309, 12.192], [6.191, 4.145, 12.267], [4.208, 2.078, 11.982], [-0.016, 6.228, 12.021], [8.187, 2.075, 12.487], [4.109, 6.234, 12.451], [2.2, 2.146, 13.956], [6.387, 6.29, 13.957], [1.862, 6.172, 14.022], [5.966, 1.994, 14.029], [0.044, 4.315, 14.072], [4.02, 4.019, 14.062], [4.099, 8.457, 14.054], [-0.05, 8.135, 14.063], [4.093, 2.076, 16.001], [4.11, 6.236, 15.777], [-0.053, 2.071, 15.75], [-0.067, 6.229, 16.032], [2.033, 4.155, 16.019], [2.026, 8.311, 15.825], [6.186, 4.158, 15.784], [6.18, 8.306, 15.974], [1.89, 1.911, 17.74], [2.141, 6.422, 17.715], [6.283, 2.235, 17.716], [6.058, 6.042, 17.724], [4.223, 4.188, 17.735], [4.004, 8.264, 17.736], [8.148, 4.06, 17.734], [8.349, 8.391, 17.737], [4.101, 2.072, 19.562], [4.099, 6.226, 19.587], [-0.057, 2.073, 19.672], [-0.053, 6.226, 19.471], [2.028, 4.146, 19.416], [2.026, 8.316, 19.739], [6.18, 4.136, 19.747], [6.179, 8.313, 19.428]]}, "structure_relaxed_in_r2scan": {"lattice_angstrom": [[8.311, 0.0, 0.0], [0.0, 8.311, 0.0], [0.007, -0.005, 38.358]], "species": ["Pt", "Pt", "Pt", "Pt", "Ti", "Ti", "Ti", "Ti", "Pt", "Pt", "Pt", "Pt", "Pt", "Pt", "Pt", "Pt", "Al", "Al", "Al", "Al", "Al", "Al", "As", "As", "As", "As", "In", "In", "In", "In", "As", "As", "As", "As", "Al", "Al", "Al", "Al", "As", "As", "As", "As", "In", "In", "In", "In", "As", "As", "As", "As", "Al", "Al", "Al", "Al", "As", "As", "As", "As", "In", "In", "In", "In", "As", "As", "As", "As", "Al", "Al", "Al", "Al", "As", "As", "As", "As", "In", "In", "In", "In", "As", "As", "As", "As", "Al", "Al", "Al", "Al", "Al", "Pt", "Pt", "Pt", "Pt", "Pt", "Pt", "Pt", "Pt", "Ti", "Ti", "Ti", "Ti", "Pt", "Pt", "Pt", "Pt", "Pt", "Pt", "Pt", "Pt", "Pt", "Pt", "Pt", "Pt", "Ti", "Ti", "Ti", "Ti", "Pt", "Pt", "Pt", "Pt", "Pt", "Pt", "Pt", "Pt", "Pt", "Pt", "Pt", "Pt"], "cartesian_positions_angstrom": [[8.373, 8.263, -17.026], [4.218, 4.23, -17.029], [8.25, 4.207, -17.027], [4.093, 8.241, -17.028], [2.061, 1.964, -16.941], [2.088, 6.328, -16.982], [6.25, 2.198, -16.937], [6.223, 6.144, -16.986], [2.078, 0.031, -15.183], [2.079, 4.157, -15.332], [6.233, 4.13, -15.182], [4.155, 2.08, -15.146], [6.232, 0.002, -15.331], [8.312, 2.08, -15.131], [8.312, 6.235, -14.933], [4.155, 6.235, -14.93], [-0.029, 0.145, -13.569], [4.184, 0.151, -13.574], [4.127, 4.009, -13.573], [0.028, 4.015, -13.568], [6.234, 6.295, -13.61], [2.077, 6.179, -13.608], [6.232, -0.027, -11.894], [6.232, 4.198, -11.92], [2.079, 4.184, -11.894], [2.079, -0.041, -11.919], [6.232, 6.226, -10.175], [2.078, 6.242, -10.176], [6.234, 2.104, -10.272], [2.078, 2.054, -10.272], [4.155, 6.234, -8.58], [8.311, 6.234, -8.581], [4.156, 2.078, -8.653], [8.311, 2.078, -8.653], [-0.002, 0.007, -7.262], [0.002, 4.149, -7.262], [4.158, 8.319, -7.261], [4.153, 4.149, -7.261], [6.233, 0.007, -5.904], [6.233, 4.147, -5.906], [2.078, 0.008, -5.906], [2.078, 4.148, -5.904], [6.233, 6.233, -4.298], [6.233, 2.078, -4.298], [2.078, 6.233, -4.298], [2.078, 2.078, -4.298], [0.0, 6.233, -2.695], [0.0, 2.078, -2.695], [4.156, 6.233, -2.695], [4.156, 2.078, -2.695], [0.0, 0.0, -1.348], [0.0, 4.156, -1.348], [4.156, 8.311, -1.348], [4.156, 4.156, -1.348], [6.233, 0.0, 0.0], [6.233, 4.156, 0.0], [2.078, 0.0, 0.0], [2.078, 4.156, 0.0], [6.233, 6.233, 1.603], [6.233, 2.078, 1.603], [2.078, 6.233, 1.603], [2.078, 2.078, 1.603], [0.0, 6.233, 3.206], [0.0, 2.078, 3.206], [4.156, 6.233, 3.206], [4.156, 2.078, 3.206], [0.0, 0.0, 4.554], [0.0, 4.156, 4.554], [4.156, 8.311, 4.554], [4.156, 4.156, 4.554], [6.232, -0.07, 5.922], [6.232, 4.228, 5.917], [2.08, -0.089, 5.899], [2.08, 4.243, 5.905], [6.246, 2.082, 7.385], [2.079, 2.073, 7.335], [6.235, 6.23, 7.664], [2.083, 6.238, 7.671], [8.329, 2.072, 9.03], [4.149, 2.072, 9.021], [4.163, 6.235, 9.295], [8.31, 6.234, 9.271], [8.211, 8.354, 10.683], [4.276, 8.404, 10.692], [8.251, 4.105, 10.669], [4.236, 4.057, 10.678], [2.103, 2.078, 10.68], [2.078, 4.083, 12.112], [2.078, 0.051, 12.056], [6.242, 8.338, 12.253], [6.242, 4.12, 12.167], [4.198, 2.07, 12.425], [0.024, 6.226, 12.194], [8.262, 2.067, 12.331], [4.146, 6.226, 12.085], [2.031, 1.993, 13.99], [6.193, 6.167, 13.908], [2.12, 6.277, 13.953], [6.299, 2.164, 14.019], [-0.005, 4.17, 14.072], [4.168, 4.257, 14.056], [4.068, 8.199, 14.059], [0.105, 8.279, 14.073], [4.157, 2.073, 15.81], [4.18, 6.228, 15.936], [0.016, 2.071, 15.89], [-0.011, 6.228, 15.872], [2.089, 4.148, 15.824], [2.088, 8.306, 15.963], [6.236, 4.162, 15.925], [6.235, 8.298, 15.783], [2.123, 2.183, 17.704], [2.052, 6.105, 17.687], [6.205, 1.967, 17.681], [6.272, 6.356, 17.692], [4.105, 4.11, 17.695], [4.236, 8.35, 17.694], [8.379, 4.154, 17.696], [8.242, 8.305, 17.694], [4.166, 2.073, 19.563], [4.158, 6.23, 19.471], [0.006, 2.073, 19.525], [0.012, 6.23, 19.51], [2.086, 4.141, 19.59], [2.084, 8.312, 19.445], [6.242, 4.147, 19.449], [6.24, 8.316, 19.592]]}}, {"contact_face": "(110)", "contact_strains_percent": [0.5, -5.2], "area_angstrom2": 103.6, "formula": "Al25As47In25Pt71Ti20", "electron_barrier_eV": 0.66, "hole_barrier_eV": 0.7, "interface_energy_J_per_m2": 0.85, "rough_electron_barriers_at_the_semiconductors_upper_and_lower_faces_from_the_field_in_its_middle_eV": [1.04, 0.28], "k_mesh": [4, 2, 1], "largest_force_eV_per_angstrom": 0.059, "relaxation_settled": true, "thickest_mixed_layer_angstrom": 2.1, "contact_atoms": 91, "contact_atoms_over_3.6_angstrom_from_the_semiconductors": 56, "structure_from_the_learned_potential": {"lattice_angstrom": [[4.156, 8.311, 0.0], [-8.311, 8.311, 0.0], [0.53, -2.862, 36.596]], "species": ["Pt", "Pt", "Pt", "Pt", "Pt", "Pt", "Pt", "Pt", "Pt", "Pt", "Ti", "Ti", "Pt", "Pt", "Ti", "Pt", "Pt", "Pt", "Ti", "Ti", "Pt", "Pt", "Pt", "Pt", "Pt", "Pt", "Pt", "Pt", "Pt", "Pt", "As", "Al", "As", "As", "As", "In", "In", "In", "In", "In", "Pt", "As", "In", "As", "As", "As", "As", "Al", "Al", "Al", "Al", "Al", "Al", "As", "As", "As", "As", "As", "As", "As", "In", "In", "In", "In", "In", "In", "As", "As", "As", "As", "As", "As", "Al", "Al", "Al", "Al", "Al", "Al", "As", "As", "As", "As", "As", "As", "In", "In", "In", "In", "In", "In", "As", "As", "As", "As", "As", "As", "Al", "Al", "Al", "Al", "Al", "Al", "As", "As", "As", "As", "As", "As", "In", "In", "In", "In", "In", "In", "As", "As", "As", "As", "In", "As", "Al", "Al", "As", "As", "Al", "Al", "Al", "Al", "Pt", "Pt", "Pt", "Pt", "Pt", "Pt", "Pt", "Pt", "Pt", "Pt", "Ti", "Pt", "Pt", "Pt", "Pt", "Pt", "Ti", "Ti", "Ti", "Ti", "Pt", "Pt", "Pt", "Pt", "Pt", "Pt", "Pt", "Pt", "Pt", "Pt", "Pt", "Pt", "Pt", "Pt", "Pt", "Ti", "Ti", "Ti", "Ti", "Ti", "Pt", "Pt", "Pt", "Pt", "Pt", "Pt", "Pt", "Pt", "Pt", "Pt", "Pt", "Pt", "Pt", "Pt", "Pt", "Ti", "Ti", "Ti", "Ti", "Ti"], "cartesian_positions_angstrom": [[-7.528, 9.584, -15.74], [-6.315, 7.047, -15.705], [-0.46, 3.75, -15.694], [0.317, 10.325, -15.733], [-5.522, 13.685, -15.69], [-1.657, 6.24, -15.668], [-2.93, 8.726, -15.69], [-0.924, 12.857, -15.703], [-4.262, 11.205, -15.704], [1.531, 7.813, -15.688], [-4.459, 15.798, -14.358], [-2.82, 4.159, -14.405], [-1.526, 1.579, -14.344], [-4.005, 6.647, -14.322], [-5.25, 9.136, -14.297], [-6.523, 11.653, -14.211], [-3.196, 13.242, -14.284], [-0.643, 8.28, -14.184], [-1.991, 10.821, -14.135], [0.611, 5.833, -13.936], [-6.334, 6.999, -12.858], [-0.651, 3.647, -12.835], [-7.555, 9.454, -12.886], [-1.781, 6.186, -12.754], [-0.902, 12.853, -12.782], [-5.332, 13.824, -12.714], [0.381, 10.48, -12.876], [-2.985, 8.742, -12.74], [-4.213, 11.17, -12.759], [1.791, 8.053, -12.401], [-0.62, 8.223, -11.657], [-4.212, 15.861, -11.521], [-2.832, 4.207, -11.613], [-6.86, 12.143, -11.613], [-5.235, 8.876, -11.643], [-1.958, 1.735, -10.533], [-2.005, 10.856, -10.936], [-1.846, 14.015, -10.487], [1.787, 6.249, -10.286], [-2.131, 6.433, -10.051], [-4.063, 12.612, -9.593], [-4.145, 15.07, -9.149], [-6.057, 10.508, -9.623], [-0.011, 10.413, -8.884], [-4.261, 6.245, -8.585], [-0.11, 2.11, -8.578], [-0.05, 6.244, -8.482], [0.061, 12.382, -7.368], [-4.224, 8.277, -7.192], [-4.018, 12.239, -7.202], [-0.08, 0.068, -7.232], [-0.004, 4.15, -7.186], [-0.066, 8.454, -7.343], [-3.639, 10.233, -8.606], [-1.972, 12.485, -5.906], [-6.31, 8.314, -5.904], [-6.159, 12.459, -5.939], [1.995, 8.31, -5.927], [-2.09, 4.149, -5.9], [-2.104, 8.312, -5.913], [-2.078, 10.389, -4.298], [-6.233, 6.233, -4.298], [-6.233, 10.389, -4.298], [2.078, 6.233, -4.298], [2.078, 10.389, -4.298], [-2.078, 6.233, -4.298], [0.0, 10.389, -2.695], [-4.156, 6.233, -2.695], [-4.156, 10.389, -2.695], [-4.156, 14.545, -2.695], [0.0, 2.078, -2.695], [0.0, 6.233, -2.695], [0.0, 12.467, -1.348], [-4.156, 8.311, -1.348], [-4.156, 12.467, -1.348], [0.0, 0.0, -1.348], [0.0, 4.156, -1.348], [0.0, 8.311, -1.348], [-2.078, 12.467, 0.0], [-6.233, 8.311, 0.0], [-6.233, 12.467, 0.0], [2.078, 8.311, 0.0], [-2.078, 4.156, 0.0], [-2.078, 8.311, 0.0], [-2.078, 10.389, 1.603], [-6.233, 6.233, 1.603], [-6.233, 10.389, 1.603], [2.078, 6.233, 1.603], [2.078, 10.389, 1.603], [-2.078, 6.233, 1.603], [0.0, 10.389, 3.206], [-4.156, 6.233, 3.206], [-4.156, 10.389, 3.206], [-4.156, 14.545, 3.206], [0.0, 2.078, 3.206], [0.0, 6.233, 3.206], [0.0, 12.467, 4.554], [-4.156, 8.311, 4.554], [-4.156, 12.467, 4.554], [0.0, 0.0, 4.554], [0.0, 4.156, 4.554], [0.0, 8.311, 4.554], [-2.107, 12.468, 5.879], [-6.221, 8.387, 6.018], [-6.237, 12.317, 5.86], [2.102, 8.26, 5.892], [-2.046, 4.177, 5.908], [-2.107, 8.396, 5.872], [-2.116, 6.329, 7.435], [2.071, 6.082, 7.383], [-5.596, 10.449, 7.698], [-2.083, 14.531, 7.516], [-2.212, 2.053, 7.442], [-2.656, 10.442, 7.52], [-0.289, 10.437, 8.822], [0.0, 6.546, 8.907], [-4.112, 5.756, 9.012], [-4.234, 14.25, 9.076], [-6.91, 11.384, 10.196], [-1.273, 1.403, 10.046], [0.467, 8.629, 10.25], [0.422, 12.009, 10.615], [-2.691, 10.374, 11.028], [-5.958, 8.707, 11.014], [3.116, 7.224, 10.989], [-0.205, 5.429, 11.019], [-3.905, 12.893, 11.116], [-4.699, 6.36, 11.225], [-1.474, 3.267, 11.706], [2.05, 5.013, 12.228], [-1.586, 12.498, 12.224], [-4.988, 10.834, 12.289], [-2.897, 15.0, 12.316], [0.073, 0.844, 12.272], [-2.334, 5.784, 12.34], [-0.43, 10.014, 12.34], [-3.704, 8.396, 12.374], [0.874, 7.463, 12.382], [-3.375, 3.76, 13.624], [0.995, 2.98, 13.748], [-3.912, 12.914, 13.774], [1.912, 9.644, 13.743], [-1.433, 7.922, 13.815], [-4.699, 6.241, 13.788], [-5.982, 8.754, 13.802], [-2.637, 10.414, 13.844], [3.137, 7.101, 13.816], [-0.204, 5.399, 13.831], [-1.23, 3.361, 15.221], [0.039, 0.871, 15.155], [2.106, 5.012, 15.178], [-4.966, 10.839, 15.178], [-1.6, 12.493, 15.186], [0.869, 7.51, 15.204], [-0.362, 10.01, 15.214], [-2.844, 14.98, 15.211], [-3.717, 8.33, 15.241], [-2.467, 5.851, 15.264], [-2.66, 10.429, 16.612], [3.161, 7.094, 16.58], [-3.502, 3.772, 16.641], [-6.003, 8.77, 16.627], [-0.161, 5.429, 16.627], [-3.885, 12.906, 16.572], [1.901, 9.583, 16.565], [-4.757, 6.256, 16.656], [1.069, 2.939, 16.625], [-1.407, 7.935, 16.605], [2.137, 5.028, 18.031], [-0.375, 10.009, 18.059], [-2.886, 14.981, 18.045], [-1.22, 3.347, 18.057], [-3.704, 8.352, 18.054], [-4.935, 10.852, 18.032], [0.887, 7.521, 18.049], [-1.635, 12.491, 18.063], [0.01, 0.852, 18.031], [-2.448, 5.846, 18.07], [-3.926, 12.915, 19.503], [1.915, 9.597, 19.499], [-4.726, 6.258, 19.475], [1.083, 2.929, 19.422], [-1.425, 7.938, 19.477], [3.145, 7.094, 19.564], [-3.462, 3.773, 19.535], [-5.99, 8.764, 19.448], [-0.166, 5.428, 19.417], [-2.69, 10.419, 19.529]]}, "structure_relaxed_in_r2scan": {"lattice_angstrom": [[4.156, 8.311, 0.0], [-8.311, 8.311, 0.0], [0.523, -2.889, 36.606]], "species": ["Pt", "Pt", "Pt", "Pt", "Pt", "Pt", "Pt", "Pt", "Pt", "Pt", "Ti", "Ti", "Pt", "Pt", "Ti", "Pt", "Pt", "Pt", "Ti", "Ti", "Pt", "Pt", "Pt", "Pt", "Pt", "Pt", "Pt", "Pt", "Pt", "Pt", "As", "Al", "As", "As", "As", "In", "In", "In", "In", "In", "Pt", "As", "In", "As", "As", "As", "As", "Al", "Al", "Al", "Al", "Al", "Al", "As", "As", "As", "As", "As", "As", "As", "In", "In", "In", "In", "In", "In", "As", "As", "As", "As", "As", "As", "Al", "Al", "Al", "Al", "Al", "Al", "As", "As", "As", "As", "As", "As", "In", "In", "In", "In", "In", "In", "As", "As", "As", "As", "As", "As", "Al", "Al", "Al", "Al", "Al", "Al", "As", "As", "As", "As", "As", "As", "In", "In", "In", "In", "In", "In", "As", "As", "As", "As", "In", "As", "Al", "Al", "As", "As", "Al", "Al", "Al", "Al", "Pt", "Pt", "Pt", "Pt", "Pt", "Pt", "Pt", "Pt", "Pt", "Pt", "Ti", "Pt", "Pt", "Pt", "Pt", "Pt", "Ti", "Ti", "Ti", "Ti", "Pt", "Pt", "Pt", "Pt", "Pt", "Pt", "Pt", "Pt", "Pt", "Pt", "Pt", "Pt", "Pt", "Pt", "Pt", "Ti", "Ti", "Ti", "Ti", "Ti", "Pt", "Pt", "Pt", "Pt", "Pt", "Pt", "Pt", "Pt", "Pt", "Pt", "Pt", "Pt", "Pt", "Pt", "Pt", "Ti", "Ti", "Ti", "Ti", "Ti"], "cartesian_positions_angstrom": [[-7.525, 9.608, -15.747], [-6.311, 7.077, -15.675], [-0.469, 3.78, -15.698], [0.335, 10.363, -15.718], [-5.478, 13.723, -15.692], [-1.668, 6.276, -15.673], [-2.925, 8.751, -15.672], [-0.919, 12.884, -15.685], [-4.233, 11.228, -15.674], [1.562, 7.864, -15.668], [-4.458, 15.849, -14.32], [-2.787, 4.194, -14.368], [-1.509, 1.628, -14.323], [-3.998, 6.667, -14.305], [-5.253, 9.182, -14.314], [-6.53, 11.67, -14.266], [-3.175, 13.269, -14.237], [-0.638, 8.325, -14.148], [-1.983, 10.853, -14.146], [0.567, 5.863, -14.07], [-6.307, 7.051, -12.854], [-0.586, 3.725, -12.888], [-7.547, 9.482, -12.864], [-1.776, 6.234, -12.737], [-0.882, 12.902, -12.783], [-5.404, 13.869, -12.805], [0.376, 10.514, -12.872], [-3.0, 8.782, -12.782], [-4.254, 11.202, -12.746], [1.786, 8.117, -12.423], [-0.627, 8.237, -11.551], [-4.238, 15.85, -11.531], [-2.769, 4.183, -11.617], [-6.801, 12.107, -11.554], [-5.197, 8.931, -11.632], [-2.051, 1.701, -10.457], [-2.025, 10.888, -11.005], [-1.853, 14.057, -10.504], [1.703, 6.276, -10.384], [-2.142, 6.414, -10.039], [-3.996, 12.579, -9.574], [-4.205, 15.016, -9.17], [-6.023, 10.49, -9.576], [-0.075, 10.376, -8.859], [-4.275, 6.214, -8.577], [-0.113, 2.074, -8.586], [-0.057, 6.212, -8.484], [0.065, 12.359, -7.355], [-4.255, 8.25, -7.191], [-4.008, 12.217, -7.184], [-0.092, 0.022, -7.255], [0.007, 4.112, -7.195], [-0.08, 8.412, -7.32], [-3.599, 10.21, -8.534], [-1.964, 12.484, -5.895], [-6.334, 8.304, -5.902], [-6.155, 12.457, -5.94], [1.993, 8.306, -5.924], [-2.079, 4.15, -5.902], [-2.128, 8.3, -5.906], [-2.078, 10.389, -4.298], [-6.233, 6.233, -4.298], [-6.233, 10.389, -4.298], [2.078, 6.233, -4.298], [2.078, 10.389, -4.298], [-2.078, 6.233, -4.298], [0.0, 10.389, -2.695], [-4.156, 6.233, -2.695], [-4.156, 10.389, -2.695], [-4.156, 14.545, -2.695], [0.0, 2.078, -2.695], [0.0, 6.233, -2.695], [0.0, 12.467, -1.348], [-4.156, 8.311, -1.348], [-4.156, 12.467, -1.348], [0.0, 0.0, -1.348], [0.0, 4.156, -1.348], [0.0, 8.311, -1.348], [-2.078, 12.467, 0.0], [-6.233, 8.311, 0.0], [-6.233, 12.467, 0.0], [2.078, 8.311, 0.0], [-2.078, 4.156, 0.0], [-2.078, 8.311, 0.0], [-2.078, 10.389, 1.603], [-6.233, 6.233, 1.603], [-6.233, 10.389, 1.603], [2.078, 6.233, 1.603], [2.078, 10.389, 1.603], [-2.078, 6.233, 1.603], [0.0, 10.389, 3.206], [-4.156, 6.233, 3.206], [-4.156, 10.389, 3.206], [-4.156, 14.545, 3.206], [0.0, 2.078, 3.206], [0.0, 6.233, 3.206], [0.0, 12.467, 4.554], [-4.156, 8.311, 4.554], [-4.156, 12.467, 4.554], [0.0, 0.0, 4.554], [0.0, 4.156, 4.554], [0.0, 8.311, 4.554], [-2.104, 12.468, 5.865], [-6.228, 8.385, 6.009], [-6.237, 12.321, 5.847], [2.101, 8.261, 5.894], [-2.049, 4.181, 5.904], [-2.104, 8.392, 5.86], [-2.128, 6.332, 7.437], [2.068, 6.084, 7.38], [-5.565, 10.447, 7.664], [-2.105, 14.523, 7.508], [-2.226, 2.059, 7.44], [-2.643, 10.436, 7.508], [-0.298, 10.426, 8.812], [-0.007, 6.52, 8.903], [-4.138, 5.77, 8.998], [-4.247, 14.232, 9.076], [-6.835, 11.457, 10.144], [-1.196, 1.417, 10.015], [0.506, 8.618, 10.222], [0.429, 12.01, 10.598], [-2.65, 10.367, 11.065], [-5.972, 8.725, 11.062], [3.129, 7.263, 10.975], [-0.232, 5.456, 11.044], [-3.901, 12.914, 11.121], [-4.645, 6.356, 11.224], [-1.472, 3.278, 11.704], [2.059, 5.003, 12.244], [-1.579, 12.488, 12.245], [-4.96, 10.841, 12.324], [-2.864, 14.985, 12.309], [0.114, 0.83, 12.359], [-2.35, 5.793, 12.377], [-0.41, 10.015, 12.347], [-3.721, 8.4, 12.419], [0.89, 7.473, 12.377], [-3.376, 3.744, 13.623], [1.027, 2.976, 13.776], [-3.905, 12.924, 13.772], [1.923, 9.644, 13.737], [-1.428, 7.928, 13.806], [-4.704, 6.243, 13.801], [-5.992, 8.764, 13.856], [-2.626, 10.413, 13.871], [3.149, 7.104, 13.787], [-0.182, 5.376, 13.831], [-1.229, 3.357, 15.228], [0.02, 0.877, 15.199], [2.121, 5.021, 15.202], [-4.944, 10.85, 15.203], [-1.596, 12.497, 15.201], [0.884, 7.511, 15.204], [-0.348, 10.011, 15.23], [-2.846, 14.985, 15.223], [-3.701, 8.329, 15.261], [-2.452, 5.848, 15.268], [-2.648, 10.426, 16.634], [3.165, 7.092, 16.621], [-3.495, 3.773, 16.662], [-5.998, 8.777, 16.629], [-0.152, 5.433, 16.643], [-3.89, 12.922, 16.608], [1.908, 9.589, 16.597], [-4.733, 6.25, 16.654], [1.075, 2.949, 16.61], [-1.4, 7.933, 16.6], [2.132, 5.029, 18.061], [-0.373, 10.014, 18.088], [-2.859, 14.988, 18.059], [-1.207, 3.354, 18.075], [-3.708, 8.351, 18.075], [-4.929, 10.849, 18.058], [0.874, 7.528, 18.062], [-1.626, 12.491, 18.083], [0.028, 0.853, 18.062], [-2.436, 5.852, 18.082], [-3.917, 12.923, 19.508], [1.91, 9.601, 19.516], [-4.712, 6.249, 19.501], [1.089, 2.942, 19.465], [-1.424, 7.94, 19.505], [3.148, 7.095, 19.547], [-3.472, 3.781, 19.549], [-5.981, 8.781, 19.507], [-0.161, 5.433, 19.485], [-2.673, 10.416, 19.547]]}}, {"contact_face": "(110)", "contact_strains_percent": [6.0, -0.1], "area_angstrom2": 69.1, "formula": "Al23As32In17Pt51Ti15", "electron_barrier_eV": 0.42, "hole_barrier_eV": 0.94, "interface_energy_J_per_m2": 0.98, "rough_electron_barriers_at_the_semiconductors_upper_and_lower_faces_from_the_field_in_its_middle_eV": [0.52, 0.32], "k_mesh": [4, 2, 1], "largest_force_eV_per_angstrom": 0.067, "relaxation_settled": true, "thickest_mixed_layer_angstrom": 0.0, "contact_atoms": 66, "contact_atoms_over_3.6_angstrom_from_the_semiconductors": 43, "structure_from_the_learned_potential": {"lattice_angstrom": [[4.156, 4.156, 0.0], [-8.311, 8.311, 0.0], [1.282, -1.364, 40.772]], "species": ["Pt", "Pt", "Pt", "Pt", "Pt", "Pt", "Ti", "Ti", "Pt", "Pt", "Pt", "Ti", "Pt", "Pt", "Pt", "Pt", "Pt", "Pt", "Al", "Al", "Al", "Al", "Al", "Al", "As", "As", "As", "As", "In", "In", "In", "In", "As", "As", "As", "As", "Al", "Al", "Al", "Al", "As", "As", "As", "As", "In", "In", "In", "In", "As", "As", "As", "As", "Al", "Al", "Al", "Al", "As", "As", "As", "As", "In", "In", "In", "In", "As", "As", "As", "As", "Al", "Al", "Al", "Al", "As", "As", "As", "As", "In", "In", "In", "In", "As", "As", "As", "As", "Al", "Al", "Al", "In", "Al", "Al", "Pt", "Pt", "Pt", "Pt", "Pt", "Pt", "Pt", "Pt", "Ti", "Ti", "Ti", "Pt", "Pt", "Pt", "Pt", "Pt", "Pt", "Pt", "Ti", "Ti", "Ti", "Pt", "Pt", "Pt", "Pt", "Pt", "Pt", "Pt", "Pt", "Pt", "Ti", "Ti", "Ti", "Pt", "Pt", "Pt", "Pt", "Pt", "Pt", "Pt", "Pt", "Pt", "Ti", "Ti", "Ti", "Pt", "Pt", "Pt"], "cartesian_positions_angstrom": [[-4.414, 10.646, -17.621], [-3.712, 5.872, -17.62], [1.112, 5.257, -17.599], [-0.877, 3.106, -17.533], [-6.483, 8.652, -17.527], [-1.603, 7.856, -17.524], [1.599, 2.842, -16.364], [-4.089, 8.251, -16.352], [-2.022, 10.316, -16.356], [3.489, 4.713, -16.343], [-3.19, 3.637, -16.179], [-1.298, 5.471, -16.096], [1.103, 5.405, -14.848], [-3.83, 6.122, -14.832], [-4.412, 10.533, -14.796], [-0.436, 2.854, -14.737], [-1.629, 7.922, -14.78], [-6.655, 8.539, -14.663], [-6.147, 6.202, -13.787], [3.418, 4.645, -13.763], [-3.538, 3.444, -13.706], [1.724, 2.409, -13.526], [-4.012, 8.284, -13.483], [-0.037, 4.485, -12.937], [-1.873, 8.261, -12.091], [-6.036, 8.372, -11.995], [-2.161, 4.26, -11.799], [2.102, 4.146, -11.633], [-2.061, 10.367, -10.386], [-2.17, 6.354, -10.22], [-2.079, 2.23, -10.132], [-6.174, 10.328, -10.092], [-4.224, 6.266, -8.639], [-4.046, 10.357, -8.626], [-0.053, 6.258, -8.632], [0.01, 2.065, -8.582], [-0.015, 8.33, -7.263], [-4.143, 8.306, -7.241], [0.019, -0.025, -7.244], [0.004, 4.176, -7.246], [-2.074, 8.308, -5.906], [-6.221, 8.317, -5.909], [2.089, 4.154, -5.922], [-2.086, 4.157, -5.929], [-2.078, 6.233, -4.298], [-6.233, 6.233, -4.298], [2.078, 2.078, -4.298], [2.078, 6.233, -4.298], [0.0, 6.233, -2.695], [-4.156, 6.233, -2.695], [-4.156, 10.389, -2.695], [0.0, 2.078, -2.695], [0.0, 8.311, -1.348], [-4.156, 8.311, -1.348], [0.0, 0.0, -1.348], [0.0, 4.156, -1.348], [-2.078, 8.311, 0.0], [-6.233, 8.311, 0.0], [2.078, 4.156, 0.0], [-2.078, 4.156, 0.0], [-2.078, 6.233, 1.603], [-6.233, 6.233, 1.603], [2.078, 2.078, 1.603], [2.078, 6.233, 1.603], [0.0, 6.233, 3.206], [-4.156, 6.233, 3.206], [-4.156, 10.389, 3.206], [0.0, 2.078, 3.206], [0.0, 8.311, 4.554], [-4.156, 8.311, 4.554], [0.0, 0.0, 4.554], [0.0, 4.156, 4.554], [-2.065, 8.297, 5.932], [-6.245, 8.323, 5.932], [2.05, 4.272, 5.898], [-2.053, 4.027, 5.898], [-1.99, 6.116, 7.405], [1.984, 2.19, 7.415], [-6.232, 6.233, 7.536], [2.062, 6.228, 7.705], [-4.04, 6.059, 8.998], [-4.268, 10.534, 9.004], [0.115, 2.076, 9.323], [-0.139, 6.135, 9.326], [0.013, 4.104, 10.791], [-3.042, 7.234, 10.884], [-5.284, 9.417, 10.914], [2.056, 6.219, 11.044], [-3.523, 11.613, 11.099], [-4.784, 5.017, 11.105], [-0.781, 6.853, 11.857], [0.761, 1.46, 11.9], [-3.066, 9.317, 12.235], [-5.24, 7.306, 12.238], [2.224, 3.82, 12.255], [-2.177, 4.457, 12.26], [-4.768, 4.869, 13.687], [-3.53, 11.732, 13.697], [0.017, 4.16, 13.693], [-2.835, 6.801, 13.7], [-5.462, 9.798, 13.718], [2.074, 6.214, 13.78], [0.426, 1.77, 14.852], [-0.422, 6.531, 14.856], [-3.087, 9.322, 15.01], [-5.211, 7.273, 15.02], [-2.421, 4.471, 15.028], [2.433, 3.816, 15.033], [-4.794, 4.892, 16.357], [-7.664, 7.553, 16.355], [-2.07, 2.069, 16.373], [-2.762, 6.919, 16.357], [-5.542, 9.678, 16.36], [0.005, 4.148, 16.35], [-2.403, 4.502, 17.741], [-5.181, 7.274, 17.757], [0.333, 1.705, 17.677], [-0.328, 6.582, 17.693], [-3.107, 9.335, 17.733], [2.411, 3.788, 17.748], [-2.795, 6.899, 19.08], [-5.494, 9.727, 19.084], [-0.007, 4.131, 19.097], [-4.846, 4.83, 19.087], [-7.617, 7.614, 19.086], [-2.073, 2.066, 19.089], [-0.316, 6.572, 20.474], [-3.123, 9.333, 20.433], [2.419, 3.808, 20.45], [-2.401, 4.496, 20.436], [-5.215, 7.246, 20.485], [0.351, 1.725, 20.448], [-4.808, 4.838, 21.796], [-7.679, 7.582, 21.799], [-2.031, 2.12, 21.806], [-2.764, 6.905, 21.792], [-5.554, 9.688, 21.808], [-0.002, 4.134, 21.847]]}, "structure_relaxed_in_r2scan": {"lattice_angstrom": [[4.156, 4.156, 0.0], [-8.311, 8.311, 0.0], [1.305, -1.377, 40.779]], "species": ["Pt", "Pt", "Pt", "Pt", "Pt", "Pt", "Ti", "Ti", "Pt", "Pt", "Pt", "Ti", "Pt", "Pt", "Pt", "Pt", "Pt", "Pt", "Al", "Al", "Al", "Al", "Al", "Al", "As", "As", "As", "As", "In", "In", "In", "In", "As", "As", "As", "As", "Al", "Al", "Al", "Al", "As", "As", "As", "As", "In", "In", "In", "In", "As", "As", "As", "As", "Al", "Al", "Al", "Al", "As", "As", "As", "As", "In", "In", "In", "In", "As", "As", "As", "As", "Al", "Al", "Al", "Al", "As", "As", "As", "As", "In", "In", "In", "In", "As", "As", "As", "As", "Al", "Al", "Al", "In", "Al", "Al", "Pt", "Pt", "Pt", "Pt", "Pt", "Pt", "Pt", "Pt", "Ti", "Ti", "Ti", "Pt", "Pt", "Pt", "Pt", "Pt", "Pt", "Pt", "Ti", "Ti", "Ti", "Pt", "Pt", "Pt", "Pt", "Pt", "Pt", "Pt", "Pt", "Pt", "Ti", "Ti", "Ti", "Pt", "Pt", "Pt", "Pt", "Pt", "Pt", "Pt", "Pt", "Pt", "Ti", "Ti", "Ti", "Pt", "Pt", "Pt"], "cartesian_positions_angstrom": [[-4.437, 10.662, -17.624], [-3.733, 5.896, -17.62], [1.093, 5.242, -17.591], [-0.914, 3.108, -17.548], [-6.505, 8.639, -17.573], [-1.604, 7.919, -17.597], [1.564, 2.846, -16.348], [-4.106, 8.259, -16.323], [-2.034, 10.324, -16.35], [3.487, 4.741, -16.352], [-3.248, 3.614, -16.203], [-1.341, 5.503, -16.171], [1.108, 5.42, -14.844], [-3.828, 6.09, -14.836], [-4.435, 10.499, -14.796], [-0.483, 2.914, -14.749], [-1.665, 7.897, -14.856], [-6.668, 8.538, -14.735], [-6.141, 6.196, -13.806], [3.382, 4.655, -13.8], [-3.574, 3.498, -13.696], [1.681, 2.363, -13.526], [-3.96, 8.232, -13.423], [-0.021, 4.489, -12.924], [-1.826, 8.284, -12.05], [-6.02, 8.336, -11.989], [-2.153, 4.241, -11.784], [2.134, 4.139, -11.649], [-2.046, 10.354, -10.344], [-2.175, 6.35, -10.226], [-2.07, 2.212, -10.138], [-6.142, 10.31, -10.111], [-4.206, 6.269, -8.59], [-4.044, 10.358, -8.584], [-0.05, 6.249, -8.621], [0.031, 2.057, -8.583], [0.004, 8.319, -7.266], [-4.135, 8.308, -7.223], [0.016, -0.019, -7.243], [0.011, 4.168, -7.261], [-2.058, 8.309, -5.89], [-6.222, 8.316, -5.893], [2.086, 4.155, -5.909], [-2.072, 4.154, -5.913], [-2.078, 6.233, -4.298], [-6.233, 6.233, -4.298], [2.078, 2.078, -4.298], [2.078, 6.233, -4.298], [0.0, 6.233, -2.695], [-4.156, 6.233, -2.695], [-4.156, 10.389, -2.695], [0.0, 2.078, -2.695], [0.0, 8.311, -1.348], [-4.156, 8.311, -1.348], [0.0, 0.0, -1.348], [0.0, 4.156, -1.348], [-2.078, 8.311, 0.0], [-6.233, 8.311, 0.0], [2.078, 4.156, 0.0], [-2.078, 4.156, 0.0], [-2.078, 6.233, 1.603], [-6.233, 6.233, 1.603], [2.078, 2.078, 1.603], [2.078, 6.233, 1.603], [0.0, 6.233, 3.206], [-4.156, 6.233, 3.206], [-4.156, 10.389, 3.206], [0.0, 2.078, 3.206], [0.0, 8.311, 4.554], [-4.156, 8.311, 4.554], [0.0, 0.0, 4.554], [0.0, 4.156, 4.554], [-2.064, 8.29, 5.927], [-6.247, 8.332, 5.927], [2.055, 4.263, 5.868], [-2.056, 4.04, 5.868], [-1.98, 6.106, 7.421], [1.976, 2.202, 7.433], [-6.235, 6.234, 7.536], [2.068, 6.228, 7.672], [-4.046, 6.072, 8.993], [-4.265, 10.53, 9.005], [0.074, 2.082, 9.294], [-0.09, 6.136, 9.298], [0.011, 4.106, 10.759], [-3.061, 7.273, 10.873], [-5.28, 9.394, 10.912], [2.053, 6.22, 11.045], [-3.556, 11.625, 11.102], [-4.75, 5.011, 11.105], [-0.821, 6.85, 11.872], [0.788, 1.466, 11.937], [-3.091, 9.341, 12.254], [-5.219, 7.284, 12.254], [2.218, 3.822, 12.256], [-2.175, 4.457, 12.253], [-4.79, 4.859, 13.67], [-3.509, 11.742, 13.682], [0.011, 4.154, 13.687], [-2.806, 6.817, 13.698], [-5.488, 9.788, 13.722], [2.085, 6.22, 13.756], [0.394, 1.743, 14.922], [-0.38, 6.552, 14.92], [-3.088, 9.339, 15.017], [-5.211, 7.256, 15.022], [-2.396, 4.487, 15.007], [2.411, 3.809, 15.02], [-4.837, 4.834, 16.352], [-7.612, 7.611, 16.358], [-2.073, 2.073, 16.381], [-2.751, 6.927, 16.349], [-5.548, 9.672, 16.356], [0.005, 4.148, 16.367], [-2.42, 4.494, 17.729], [-5.169, 7.264, 17.745], [0.338, 1.723, 17.712], [-0.338, 6.573, 17.714], [-3.117, 9.347, 17.732], [2.426, 3.786, 17.74], [-2.761, 6.918, 19.085], [-5.541, 9.69, 19.084], [0.014, 4.149, 19.096], [-4.844, 4.833, 19.083], [-7.606, 7.623, 19.08], [-2.08, 2.06, 19.098], [-0.338, 6.556, 20.453], [-3.124, 9.344, 20.437], [2.429, 3.795, 20.458], [-2.404, 4.49, 20.437], [-5.201, 7.252, 20.463], [0.338, 1.727, 20.457], [-4.829, 4.841, 21.783], [-7.628, 7.613, 21.804], [-2.057, 2.089, 21.838], [-2.764, 6.913, 21.798], [-5.555, 9.675, 21.816], [0.003, 4.134, 21.854]]}}, {"contact_face": "(210)", "contact_strains_percent": [6.0, -5.2], "area_angstrom2": 69.1, "formula": "Al17As28In16Pt48Ti14", "electron_barrier_eV": 0.62, "hole_barrier_eV": 0.74, "interface_energy_J_per_m2": 0.82, "rough_electron_barriers_at_the_semiconductors_upper_and_lower_faces_from_the_field_in_its_middle_eV": [0.44, 0.81], "depth_of_the_deepest_atom_whose_bonding_differs_from_the_bulks_angstrom": 4.5, "k_mesh": [4, 4, 1], "largest_force_eV_per_angstrom": 0.081, "relaxation_settled": true, "thickest_mixed_layer_angstrom": 1.9, "contact_atoms": 62, "contact_atoms_over_3.6_angstrom_from_the_semiconductors": 36, "structure_from_the_learned_potential": {"lattice_angstrom": [[8.311, 0.0, 0.0], [0.0, 8.311, 0.0], [-1.124, 3.169, 35.422]], "species": ["Ti", "Ti", "Pt", "Pt", "Pt", "Pt", "Pt", "Pt", "Ti", "Ti", "Pt", "Pt", "Pt", "Pt", "Pt", "Pt", "In", "In", "In", "In", "Al", "As", "As", "Pt", "As", "As", "Al", "Al", "Al", "Al", "As", "As", "As", "As", "In", "In", "In", "In", "As", "As", "As", "As", "Al", "Al", "Al", "Al", "As", "As", "As", "As", "In", "In", "In", "In", "As", "As", "As", "As", "Al", "Al", "Al", "Al", "As", "As", "As", "As", "In", "In", "In", "In", "As", "As", "As", "As", "Pt", "Al", "Al", "Al", "Al", "Pt", "Pt", "Pt", "Pt", "Pt", "Pt", "Ti", "Ti", "Pt", "Pt", "Pt", "Pt", "Pt", "Pt", "Ti", "Ti", "Pt", "Pt", "Pt", "Pt", "Pt", "Pt", "Ti", "Ti", "Pt", "Pt", "Pt", "Pt", "Pt", "Pt", "Ti", "Ti", "Pt", "Pt", "Pt", "Pt", "Pt", "Pt", "Ti", "Ti", "Pt", "Pt", "Pt", "Pt"], "cartesian_positions_angstrom": [[2.44, 2.49, -14.159], [6.604, 2.509, -14.049], [4.528, 6.648, -14.096], [8.686, 6.652, -14.065], [6.585, 5.026, -13.336], [2.463, 4.994, -13.364], [4.6, 0.891, -13.434], [8.649, 0.904, -13.373], [6.571, 7.63, -12.612], [2.425, 7.49, -12.65], [4.491, 3.349, -12.472], [8.668, 3.467, -12.378], [2.526, 1.501, -11.658], [8.302, 6.119, -11.273], [4.358, 6.075, -11.308], [5.32, 0.755, -10.825], [6.442, 4.048, -10.687], [2.455, 4.128, -10.577], [2.486, 7.715, -9.79], [8.055, 1.341, -10.776], [6.357, 7.047, -9.865], [0.208, 6.345, -8.681], [4.409, 6.14, -8.616], [3.236, 2.027, -8.843], [0.716, 2.087, -8.427], [5.699, 2.165, -8.811], [0.046, 0.086, -7.171], [0.008, 4.183, -7.262], [4.099, 8.492, -7.343], [4.019, 3.921, -7.395], [6.202, 0.011, -5.948], [6.168, 4.147, -5.985], [2.121, -0.038, -5.844], [2.065, 4.192, -5.88], [6.233, 6.233, -4.298], [6.233, 2.078, -4.298], [2.078, 6.233, -4.298], [2.078, 2.078, -4.298], [0.0, 6.233, -2.695], [0.0, 2.078, -2.695], [4.156, 6.233, -2.695], [4.156, 2.078, -2.695], [0.0, 0.0, -1.348], [0.0, 4.156, -1.348], [4.156, 8.311, -1.348], [4.156, 4.156, -1.348], [6.233, 0.0, 0.0], [6.233, 4.156, 0.0], [2.078, 0.0, 0.0], [2.078, 4.156, 0.0], [6.233, 6.233, 1.603], [6.233, 2.078, 1.603], [2.078, 6.233, 1.603], [2.078, 2.078, 1.603], [0.0, 6.233, 3.206], [0.0, 2.078, 3.206], [4.156, 6.233, 3.206], [4.156, 2.078, 3.206], [0.0, 0.0, 4.554], [0.0, 4.156, 4.554], [4.156, 8.311, 4.554], [4.156, 4.156, 4.554], [6.237, 0.034, 5.947], [6.252, 4.209, 5.896], [2.051, -0.08, 5.885], [2.083, 4.096, 5.926], [6.524, 2.145, 7.516], [2.324, 1.969, 7.498], [1.708, 6.168, 7.533], [6.009, 6.267, 7.544], [3.791, 6.317, 9.066], [4.541, 2.631, 9.173], [0.392, 2.043, 9.232], [7.932, 6.098, 9.271], [3.591, 0.435, 9.612], [7.602, 4.084, 10.638], [3.385, 4.346, 10.739], [1.304, 0.363, 10.869], [5.612, 0.462, 11.031], [5.5, 3.125, 11.491], [1.371, 3.09, 11.486], [7.56, 7.055, 11.514], [3.378, 6.815, 11.531], [3.44, 1.263, 12.37], [7.566, 1.333, 12.435], [1.29, 5.5, 12.525], [5.543, 5.536, 12.484], [7.524, 3.858, 13.291], [3.376, 3.808, 13.301], [1.341, 8.018, 13.327], [5.514, 7.997, 13.438], [7.584, 6.356, 14.184], [3.391, 6.337, 14.172], [5.473, 2.212, 14.125], [1.359, 2.206, 14.131], [7.621, 0.553, 15.106], [3.405, 0.563, 15.062], [5.477, 4.712, 15.035], [1.316, 4.697, 15.062], [7.555, 3.064, 15.958], [3.416, 3.064, 15.969], [5.474, 7.216, 16.012], [1.351, 7.233, 15.944], [7.552, 5.58, 16.815], [3.419, 5.582, 16.799], [5.498, 1.423, 16.817], [1.341, 1.434, 16.845], [7.553, 8.079, 17.714], [3.431, 8.078, 17.69], [5.492, 3.929, 17.665], [1.329, 3.932, 17.708], [7.557, 2.261, 18.611], [3.441, 2.25, 18.612], [5.5, 6.406, 18.647], [1.341, 6.459, 18.563], [7.614, 4.8, 19.424], [3.37, 4.791, 19.393], [5.487, 0.61, 19.453], [1.323, 0.616, 19.483], [7.584, 7.319, 20.343], [3.436, 7.315, 20.324], [5.509, 3.161, 20.29], [1.336, 3.124, 20.291]]}, "structure_relaxed_in_r2scan": {"lattice_angstrom": [[8.311, 0.0, 0.0], [0.0, 8.311, 0.0], [-1.099, 3.19, 35.427]], "species": ["Ti", "Ti", "Pt", "Pt", "Pt", "Pt", "Pt", "Pt", "Ti", "Ti", "Pt", "Pt", "Pt", "Pt", "Pt", "Pt", "In", "In", "In", "In", "Al", "As", "As", "Pt", "As", "As", "Al", "Al", "Al", "Al", "As", "As", "As", "As", "In", "In", "In", "In", "As", "As", "As", "As", "Al", "Al", "Al", "Al", "As", "As", "As", "As", "In", "In", "In", "In", "As", "As", "As", "As", "Al", "Al", "Al", "Al", "As", "As", "As", "As", "In", "In", "In", "In", "As", "As", "As", "As", "Pt", "Al", "Al", "Al", "Al", "Pt", "Pt", "Pt", "Pt", "Pt", "Pt", "Ti", "Ti", "Pt", "Pt", "Pt", "Pt", "Pt", "Pt", "Ti", "Ti", "Pt", "Pt", "Pt", "Pt", "Pt", "Pt", "Ti", "Ti", "Pt", "Pt", "Pt", "Pt", "Pt", "Pt", "Ti", "Ti", "Pt", "Pt", "Pt", "Pt", "Pt", "Pt", "Ti", "Ti", "Pt", "Pt", "Pt", "Pt"], "cartesian_positions_angstrom": [[2.437, 2.534, -14.174], [6.573, 2.55, -14.082], [4.479, 6.692, -14.09], [8.661, 6.682, -14.11], [6.569, 5.074, -13.368], [2.392, 5.05, -13.33], [4.641, 0.934, -13.41], [8.606, 0.927, -13.406], [6.591, 7.681, -12.6], [2.38, 7.541, -12.61], [4.485, 3.42, -12.542], [8.62, 3.454, -12.437], [2.527, 1.562, -11.734], [8.327, 6.119, -11.361], [4.4, 6.108, -11.368], [5.345, 0.757, -10.804], [6.432, 3.982, -10.699], [2.542, 4.114, -10.545], [2.585, 7.799, -9.784], [8.096, 1.341, -10.782], [6.388, 7.048, -9.874], [0.256, 6.34, -8.751], [4.45, 6.118, -8.654], [3.251, 2.021, -8.837], [0.718, 2.07, -8.419], [5.728, 2.145, -8.764], [0.042, 0.073, -7.167], [0.004, 4.177, -7.277], [4.074, 8.505, -7.329], [4.002, 3.922, -7.411], [6.19, 0.0, -5.942], [6.161, 4.147, -5.983], [2.109, -0.047, -5.823], [2.059, 4.195, -5.877], [6.233, 6.233, -4.298], [6.233, 2.078, -4.298], [2.078, 6.233, -4.298], [2.078, 2.078, -4.298], [0.0, 6.233, -2.695], [0.0, 2.078, -2.695], [4.156, 6.233, -2.695], [4.156, 2.078, -2.695], [0.0, 0.0, -1.348], [0.0, 4.156, -1.348], [4.156, 8.311, -1.348], [4.156, 4.156, -1.348], [6.233, 0.0, 0.0], [6.233, 4.156, 0.0], [2.078, 0.0, 0.0], [2.078, 4.156, 0.0], [6.233, 6.233, 1.603], [6.233, 2.078, 1.603], [2.078, 6.233, 1.603], [2.078, 2.078, 1.603], [0.0, 6.233, 3.206], [0.0, 2.078, 3.206], [4.156, 6.233, 3.206], [4.156, 2.078, 3.206], [0.0, 0.0, 4.554], [0.0, 4.156, 4.554], [4.156, 8.311, 4.554], [4.156, 4.156, 4.554], [6.238, 0.033, 5.951], [6.253, 4.205, 5.911], [2.057, -0.082, 5.892], [2.083, 4.118, 5.924], [6.559, 2.135, 7.528], [2.326, 1.99, 7.485], [1.71, 6.173, 7.551], [5.986, 6.272, 7.558], [3.788, 6.275, 9.085], [4.545, 2.62, 9.141], [0.422, 1.966, 9.237], [7.93, 6.033, 9.244], [3.619, 0.412, 9.595], [7.603, 4.062, 10.653], [3.395, 4.328, 10.739], [1.332, 0.33, 10.888], [5.611, 0.439, 11.047], [5.5, 3.088, 11.486], [1.378, 3.06, 11.504], [7.573, 6.983, 11.499], [3.394, 6.77, 11.573], [3.429, 1.277, 12.414], [7.565, 1.29, 12.472], [1.303, 5.479, 12.516], [5.553, 5.502, 12.48], [7.518, 3.817, 13.296], [3.4, 3.819, 13.314], [1.347, 7.982, 13.336], [5.501, 7.945, 13.428], [7.587, 6.33, 14.167], [3.385, 6.333, 14.21], [5.483, 2.187, 14.128], [1.366, 2.191, 14.134], [7.602, 0.532, 15.112], [3.407, 0.565, 15.071], [5.469, 4.696, 15.045], [1.31, 4.682, 15.069], [7.555, 3.064, 15.959], [3.4, 3.068, 15.982], [5.484, 7.22, 15.999], [1.345, 7.231, 15.931], [7.542, 5.596, 16.805], [3.422, 5.589, 16.821], [5.488, 1.44, 16.799], [1.331, 1.436, 16.844], [7.528, 8.102, 17.715], [3.428, 8.108, 17.684], [5.49, 3.95, 17.679], [1.332, 3.954, 17.719], [7.559, 2.291, 18.598], [3.433, 2.284, 18.62], [5.483, 6.437, 18.647], [1.328, 6.495, 18.536], [7.604, 4.839, 19.403], [3.356, 4.836, 19.414], [5.485, 0.662, 19.476], [1.32, 0.662, 19.514], [7.59, 7.363, 20.332], [3.398, 7.395, 20.291], [5.502, 3.21, 20.28], [1.323, 3.187, 20.304]]}}], "notes_on_the_results": {"notes": ["in 2 of its 4 cells the two crystals have mixed, so the interface isn't abrupt: the barrier there is that of the mixed layer found, and not of the contact's own crystal and face, and the interface energy includes the heat of that reaction, as far as this thin cell and short search let it go", "the search could add or remove atoms at the chemical potentials given, as if from a reservoir, and the interface energy includes what that gained; had the two crystals been their only source, with pure elements left over or the alloy's proportions shifted, the same cells would give 1.44 J/m², or less if those elements reacted in turn", "along (001) this ordered alloy is a stack of pure planes, and the search tried only three of each face's four endings, so which parent compound's layer meets the contact, and a surplus of up to a plane, may come from that limit or from only a slight preference"]}, "run_times": ["structure search with the learned potential PET-MAD, 7 runs (123 to 188 atoms): 505 to 832 s each on 16 vCPUs (AMD EPYC, Intel Xeon).", "r²SCAN relaxation in our DFT code, 3 runs (123 to 138 atoms): 92 to 373 s each on 16 vCPUs (AMD EPYC, Intel Xeon).", "r²SCAN single point in our DFT code (127 atoms): 754 s on 16 vCPUs (AMD EPYC).", "r²SCAN relaxation in our DFT code (188 atoms): 470 s on 60 vCPUs (Intel Xeon).", "r²SCAN single point in our DFT code (188 atoms): 180 s on 60 vCPUs (AMD EPYC).", "r²SCAN single point in our DFT code, 2 runs (123 to 138 atoms): 132 to 222 s each on 16 vCPUs (Intel Xeon)."]}